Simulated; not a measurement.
{"formula": "K4BaGe3O9", "space_group": "C2", "property": "band gap", "method": {"name": "HSE06, without phonons or spin–orbit coupling, but for the values that name the coupling", "program": "dft", "known_error": "In our tests on crystals other than halides to which it gave 4 to 6 eV, HSE06 missed 14 measured band gaps by 0.4 eV on average, nearly always too narrow, and 28 edges of absorption by as much, either way."}, "notes": ["HSE06's band edges were sought on its k-mesh, at points where the ground state's bands lie at or near their edges, and where its own levels pointed to a narrower gap. So a place that symmetry doesn't fix is usually taken from those bands, and is only rough.", "Coordinates of k are in the reciprocal axes of the conventional cell."], "structure": {"cell": {"a": 8.369, "b": 12.365, "c": 11.375, "beta": 90.69}, "sites": [["K", "2a", 0, 0, 0], ["K", "2a", 0, 0.4043, 0], ["K", "2b", 0, 0.4289, 0.5], ["K", "2b", 0, 0.9412, 0.5], ["K", "4c", 0.0535, 0.6289, 0.7549], ["K", "4c", 0.2256, 0.9272, 0.7504], ["Ba", "4c", 0.0087, 0.1853, 0.2741], ["Ge", "4c", 0.1976, 0.7065, 0.024], ["Ge", "4c", 0.1949, 0.6983, 0.4671], ["Ge", "4c", 0.2219, 0.8836, 0.2409], ["O", "2a", 0, 0.6511, 0], ["O", "2b", 0, 0.6463, 0.5], ["O", "4c", 0.0732, 0.4028, 0.7478], ["O", "4c", 0.1002, 0.993, 0.2608], ["O", "4c", 0.1536, 0.7791, 0.3377], ["O", "4c", 0.173, 0.8352, 0.0957], ["O", "4c", 0.2003, 0.0865, 0.5773], ["O", "4c", 0.2127, 0.1137, 0.8837], ["O", "4c", 0.2165, 0.2376, 0.1091], ["O", "4c", 0.2309, 0.2785, 0.4212]], "relaxed_in": "r²SCAN", "starting_structure": "a measured one from the Crystallography Open Database"}, "values": {"band_gap_eV": 5.13, "gap_type": "indirect, but nearly direct", "valence_top_at": "near k = (0, 0.58, 0)", "conduction_bottom_at": "Γ", "least_direct_gap_eV": 5.15, "least_direct_gap_at": "Γ", "band_gap_with_spin_orbit_eV": 5.13}, "ground_state": {"method": "r²SCAN", "program": "dft", "energy_above_hull_meV_per_atom": 5, "band_gap_eV": 4.07, "magnetic_order": "none"}, "notes_on_the_results": {"notes": ["At their nearest, the two edges' k-points lie 0.29 Å⁻¹ apart.", "Spin–orbit coupling doesn't change the gap in r²SCAN on this structure, and so is taken not to change HSE06's."]}, "run_times": {"this_property": ["HSE06 single point with band energies (34 atoms, 12 k-points, bands at 6 k-points): 86 s on 16 vCPUs (AMD EPYC).", "r²SCAN+SOC single point with band energies (34 atoms, 18 k-points, with a search for the band edges over many further k-points): 2.5 min on 16 vCPUs (AMD EPYC).", "Together these used 63 vCPU-minutes.", "Of these, the runs added for a study of the band edges with spin–orbit coupling (methods run: r²SCAN+SOC) used 41 vCPU-minutes.", "A calculation may also rest on runs that weren't added for it."]}}